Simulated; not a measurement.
{"formula": "VN", "space_group": "Fm-3m", "property": "plasma frequency and Fermi velocity", "method": {"name": "r²SCAN", "program": "The DFT code and BoltzTraP2 26.3.1", "known_error": "In our tests on 28 metals, its plasma frequencies missed the measured ones by 13% in the median and were mostly too high, most of all in the magnets Fe and FeSn, at 1.7 and 2.6 times the measured."}, "notes": ["BoltzTraP2 interpolated the bands from 486 irreducible k-points. The sums over the Fermi surface are at 300 K, without spin–orbit coupling, averaged over magnetic domains. The plasma frequency is Drude's, unscreened. All electrons are taken to have one mean free path λ, which isn't calculated. Correlations that make electrons heavier are left out.", "These are the figures of the magnetic order that is given, and can change much with that order.", "The remaining notes are on the crystal's structure and ground state.", "A real form can lie above another if it is made at high pressure or temperature. DFT can also misrank two forms, as r²SCAN puts rutile above anatase, and hcp Co above bcc.", "r²SCAN can give a metal moments that are too large, or that the real one lacks, and can choose the wrong order."], "caution": "The crystal's structure or ground state is in some doubt; see the notes after the results.", "structure": {"cell": {"a": 4.148}, "sites": [["V", "4a", 0, 0, 0], ["N", "4b", 0.5, 0.5, 0.5]], "relaxed_in": "r²SCAN", "starting_structure": "a measured one from the Crystallography Open Database"}, "values": {"plasma_frequency_eV": 5.29, "rms_fermi_velocity_1e5_m_per_s": 3.4, "resistivity_times_mean_free_path_1e-16_ohm_m2": 6.46}, "measured": ["Measured on VN (Fm-3m): plasma energy 6.4 eV (film, 300 nm, spectroscopic ellipsometry).", "Measured on VN (Fm-3m): plasma energy 8.04 eV (film, 295 K, Drude-Lorentz fit to published optical spectra)."], "ground_state": {"method": "r²SCAN", "program": "dft", "energy_above_hull_meV_per_atom": 132, "magnetic_order": "antiferromagnetic"}, "notes_on_the_results": {"notes": ["The remaining notes are on the crystal's structure and ground state.", "The crystal lies 132 meV per atom above another structure of this formula, one from the Materials Project in space group P-6m2.", "In its magnetic order, a distortion strains the crystal by up to 2.0%, which is averaged out in the structure that is given."]}, "run_times": {"this_property": ["r²SCAN single point with band energies, 3 runs (4 atoms, 6,912 k-points, spin-polarised): from 9 s (bands at 320 k-points) to 21 s (bands at 189 k-points) on 16 vCPUs, summing to 46 s.", "BoltzTraP2, band interpolation and Boltzmann transport, 2 runs (4 atoms, 12 bands): 11 s (486 irreducible k-points) and 12 s (189 irreducible k-points) on 4 vCPUs (Intel Xeon).", "Together these used 14 vCPU-minutes."]}}